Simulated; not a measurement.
{"formula": "LuUO4", "space_group": "R-3m", "property": "band gap", "method": {"name": "HSE06, without phonons or spin–orbit coupling", "program": "dft", "known_error": "We have no test on such magnets, and in our tests on four magnetic dioxides of actinides HSE06 missed the measured gap by 0.3 eV on average."}, "notes": ["Whether the gap is direct is judged in the zone of the magnetic cell, which is twice as large as the crystal's primitive cell and folds its bands.", "Spin–orbit coupling, which is left out, splits a partly filled f shell, and may change this gap markedly.", "The remaining notes are on the crystal's structure and ground state.", "The ground state's moments on uranium are the spins alone, without the orbital moments that spin–orbit coupling brings. The real moments on uranium, and their order, may be quite different, or they may vanish.", "An order of f orbitals can distort a crystal far more here than it really does.", "r²SCAN+U can choose the wrong magnetic order, or give one to a crystal that really has none."], "caution": "The crystal's structure or ground state is in some doubt; see the notes after the results.", "values": {"band_gap_eV": 2.69, "gap_type": "indirect", "least_direct_gap_eV": 2.84, "band_gap_with_spin_orbit_eV": null, "sizes_of_the_largest_moments_within_atomic_spheres_μB": {"U": 0.85}}, "structure": {"cell": {"a": 3.846, "c": 17.599}, "sites": [["Lu", "3a", 0, 0, 0], ["U", "3b", 0, 0, 0.5], ["O", "6c", 0, 0, 0.13], ["O", "6c", 0, 0, 0.379]], "relaxed_in": "r²SCAN+U (U = 1 eV on uranium)", "starting_structure": "a calculated one from the Alexandria database"}, "ground_state": {"method": "r²SCAN+U", "program": "dft", "energy_above_hull_meV_per_atom": 33, "band_gap_eV": 1.38, "band_gap_with_spin_orbit_eV": 1.12, "magnetic_order": "antiferromagnetic"}, "notes_on_the_results": {"notes": ["HSE06 with spin–orbit coupling isn't set up here for magnets. The change that the coupling makes in r²SCAN+U would leave a gap of 2.44 eV, but what it does to this partly filled shell there needn't hold in HSE06.", "The remaining notes are on the crystal's structure and ground state.", "The crystal lies 33 meV per atom above another structure of this formula, one from our own calculations in space group I4/mcm.", "An order of the f orbitals strains the crystal by up to 1.7% and shifts atoms by up to 0.01 Å, which is averaged out in the structure that is given."]}, "run_times": {"this_property": ["HSE06 single point with band energies, 2 runs (12 atoms, 56 k-points, bands at 5 k-points, spin-polarised): 5.9 to 8.2 min each on 16 vCPUs (Intel Xeon).", "PBEsol+U single point, 2 runs (12 atoms, 16 k-points, spin-polarised): 17 to 33 s each on 4 vCPUs (Intel Xeon).", "PBEsol+U search for the lowest filling of the orbitals (12 atoms, 16 k-points, spin-polarised, light settings): 2.1 min on 4 vCPUs (Intel Xeon).", "Together these used 3.9 vCPU-hours."]}}